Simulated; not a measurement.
{"formula": "EuThSi2O7", "space_group": "C2", "property": "magnetic ground state among collinear orders", "method": {"name": "r²SCAN", "program": "dft", "known_error": "On compounds whose moments are Eu's in our tests, it told rightly whether a magnet has a net moment or is an antiferromagnet in 40 of 65, gave a net moment to 25 of the 51 antiferromagnets, and gave moments to all 6 that have no magnetic order. Its competing phases and elements may have used any of our builds. Put on one zero, their energies agreed within 0.13 meV per atom in nine of ten, but about one magnetic run in fifty ended in another state."}, "notes": ["The moments are spins alone, and a site's is that within a sphere whose radius is about 0.4 of its atom's shortest bond.", "The values with spin–orbit coupling rest on a further run, with no atom moved and the spins started along c. All the others leave it out.", "r²SCAN can make the volume of a compound of divalent Eu 5% too small.", "r²SCAN puts europium's filled 4f states too high, so the real gap may be much wider than r²SCAN's.", "With spin–orbit coupling a gap in r²SCAN is usually too narrow, so it needn't be nearer the real one than the gap without."], "caution": "Some of these results are doubtful; see the notes after them.", "structure": {"cell": {"a": 7.221, "b": 9.359, "c": 4.803, "beta": 100.77}, "sites": [["Eu", "2a", 0, 0, 0], ["Th", "2a", 0, 0.6056, 0], ["Si", "4c", 0.2097, 0.2906, 0.4221], ["O", "2b", 0, 0.2607, 0.5], ["O", "4c", 0.1371, 0.7935, 0.2843], ["O", "4c", 0.2085, 0.4384, 0.2425], ["O", "4c", 0.2452, 0.6544, 0.7669]], "relaxed_in": "r²SCAN", "starting_structure": "a calculated one from the Alexandria database"}, "values": {"magnetic_order": "ferromagnetic", "kind_of_order_is_decided_in_this_method": false, "net_moment_μB_per_formula_unit": 7.0, "magnetisation_T": 0.51, "site_moments_μB": {"Eu": 6.71}, "with_spin_orbit": {"sizes_of_spin_moments_μB": {"Eu": 6.68}, "net_spin_moment_μB_per_formula_unit": 6.98}, "without_it_on_the_same_k_points": {"sizes_of_spin_moments_μB": {"Eu": 6.71}, "net_spin_moment_μB_per_formula_unit": 7.0}, "list_of_orders": [{"order": "parallel spins", "energy_meV_per_magnetic_atom": 0}, {"order": "spins opposed in none of the Eu–Eu pairs at 4.80 Å and half at 5.91 Å", "energy_meV_per_magnetic_atom": 0.3}, {"order": "spins opposed in none of the Eu–Eu pairs at 4.80 Å and all at 5.91 Å", "energy_meV_per_magnetic_atom": 0.5}, {"order": "spins opposed in all of the Eu–Eu pairs at 4.80 Å and none at 5.91 Å", "energy_meV_per_magnetic_atom": 0.7}]}, "ground_state": {"method": "r²SCAN", "program": "dft", "energy_above_hull_meV_per_atom": 52}, "notes_on_the_results": {"notes": ["By their coarse meshes of k-points, the list's energies can be several meV off.", "The lowest orders that were compared lie within 1 meV per magnetic atom of each other, so in this method the crystal would order only below about 10 K, if at all, unless other pairs of spins couple more strongly.", "The magnetic order is undecided, since the lowest states are too close to rank with confidence. One of them has opposed spins and no net moment, and the values are for another.", "This is the lowest state found from six collinear starts. The list's distances and energies, per Eu, are from rougher runs with fewer k-points, on the structure relaxed from parallel spins. With the full k-points, and relaxed only where that promised a gain, the best other state lies 0.3 meV per Eu higher. In the rougher runs, an opposed order at +0.9 meV per Eu has a gap in r²SCAN that is 0.05 eV wider than parallel spins'. The list leaves out further states, from +0.8 up."]}}